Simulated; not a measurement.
{"formula": "NbMn2Ni9", "space_group": "P4/mmm", "property": "magnetic ground state among collinear orders", "method": {"name": "r²SCAN", "program": "dft", "known_error": "On metals of V to Ni other than oxides and halides in our tests, it told rightly whether a magnet has a net moment or is an antiferromagnet in 82 of 96, made strong magnets' net moments 14% too large on average, and gave moments to 13 of 22 that have no magnetic order. Its competing phases and elements may have used any of our builds. Put on one zero, their energies agreed within 0.13 meV per atom in nine of ten, but about one magnetic run in fifty ended in another state."}, "notes": ["The moments are spins alone, and a site's is that within a sphere whose radius is about 0.4 of its atom's shortest bond.", "A label such as Ni2 counts that element's sites, in the structure's order.", "Moments that are too large can reverse the polarisation's sign, as they do in iron.", "In our tests r²SCAN made most magnetic metals' net moments too large, a few by over half. A weak moment can be several times too large, and even a large one may not be real."], "caution": "Some of these results are doubtful; see the notes after them.", "values": {"magnetic_order": "ferromagnetic", "kind_of_order_is_decided_in_this_method": false, "net_moment_μB_per_formula_unit": 11.28, "magnetisation_T": 0.95, "site_moments_μB": {"Nb": -0.07, "Mn": 3.67, "Ni2": 0.79, "Ni3": 0.71, "Ni4": 0.34}, "spin_polarisation_at_fermi_level_percent": -18, "list_of_orders": [{"order": "spins opposed in none of the Mn–Mn pairs at 3.46 Å, none at 3.59 Å and all at 7.27 Å", "energy_meV_per_magnetic_atom": -0.4}, {"order": "parallel spins", "energy_meV_per_magnetic_atom": 0}, {"order": "spins opposed in none of the Mn–Mn pairs at 3.46 Å, 1/4 at 3.59 Å and none at 7.27 Å", "energy_meV_per_magnetic_atom": 53}, {"order": "spins opposed in all of the Mn–Mn pairs at 3.46 Å, none at 3.59 Å and all at 7.27 Å", "energy_meV_per_magnetic_atom": 67}]}, "structure": {"cell": {"a": 3.588, "c": 10.734}, "sites": [["Nb", "1a", 0, 0, 0], ["Mn", "2g", 0, 0, 0.3387], ["Ni", "1c", 0.5, 0.5, 0], ["Ni", "2e", 0, 0.5, 0.5], ["Ni", "2h", 0.5, 0.5, 0.334], ["Ni", "4i", 0, 0.5, 0.17]], "relaxed_in": "r²SCAN", "starting_structure": "a calculated one from the Alexandria database"}, "ground_state": {"method": "r²SCAN", "program": "dft", "energy_above_hull_meV_per_atom": 15}, "notes_on_the_results": {"notes": ["By their coarse meshes of k-points, the list's energies can be several meV off.", "The polarisation is averaged over about 0.1 eV, and is negative since it favours the minority spin.", "The magnetic order is undecided, since the lowest states are too close to rank with confidence. One of them has opposed spins and no net moment, and the values are for another.", "This is the lowest state found from 14 collinear starts. The list's distances and energies, per magnetic atom, are from rougher runs with fewer k-points, on the structure relaxed from parallel spins. With the full k-points, and relaxed only where that promised a gain, the best other state lies 0.3 meV per magnetic atom higher. The list leaves out further states, from +67 up. The atoms that count as magnetic here are all of the Mn and 4/9 of the Ni."]}}